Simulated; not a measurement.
{"formula": "LaTi3O7", "space_group": "P2_1/m", "property": "Bader charges", "method": {"name": "r²SCAN+U (U = 1.4 eV on Ti), with Bader's analysis of the density", "program": "our DFT code", "known_error": "In our tests on over 100 crystals, our DFT code's and VASP's mean charges of an element differed by 0.01 e in the median, and by about 0.3 e at most, in perchlorates, where our DFT code's match a calculation with all the electrons."}, "notes": ["Sites are numbered by element in the order of the structure's list, and are given only where an element's atoms differ by 0.05 e or more.", "A Bader charge is not an oxidation state: in a salt it's usually smaller, and in an alloy it also counts how the atoms share the space.", "Our own script averages the atoms' charges, and gives any maximum of the density on a bond between two like atoms of a non-metal or metalloid to those atoms.", "The remaining notes are on the crystal's structure and ground state.", "r²SCAN+U can choose the wrong magnetic order, or give one to a crystal that really has none.", "A U can give moments to a compound with one d electron that really has none, as it does the metal SrVO₃, and VO₂, whose ions really pair."], "structure": {"cell": {"a": 6.495, "b": 3.899, "c": 10.5, "beta": 96.39}, "sites": [["La", "2e", 0.0019, 0.25, 0.1613], ["Ti", "2e", 0.253, 0.25, 0.6526], ["Ti", "2e", 0.5432, 0.25, 0.8961], ["Ti", "2e", 0.6948, 0.25, 0.5529], ["O", "2e", 0.2405, 0.25, 0.8364], ["O", "2e", 0.3627, 0.25, 0.4834], ["O", "2e", 0.4663, 0.25, 0.0778], ["O", "2e", 0.5539, 0.25, 0.7165], ["O", "2e", 0.7708, 0.25, 0.3644], ["O", "2e", 0.8403, 0.25, 0.9369], ["O", "2e", 0.9485, 0.25, 0.6527]], "relaxed_in": "r²SCAN+U (U = 1.4 eV on Ti)", "starting_structure": "a guess, made by putting other elements into another crystal's structure, and relaxing or resizing it with learned potentials"}, "values": {"mean_charges_e": {"La": 2.22, "Ti": 2.27, "O": -1.29}, "charges_of_unlike_sites_e": {"Ti1": 2.31, "Ti2": 2.38, "Ti3": 2.12, "O1": -1.27, "O2": -1.34, "O3": -1.27, "O4": -1.25, "O5": -1.3, "O6": -1.31, "O7": -1.29}, "mean_basin_volumes_Å3": {"La": 18.6, "Ti": 7.2, "O": 13.1}}, "ground_state": {"method": "r²SCAN+U", "program": "our DFT code", "energy_above_hull_meV_per_atom": 12, "magnetic_order": "antiferromagnetic"}, "run_times": {"this_property": ["Our DFT code, r²SCAN+U single point with Bader charges (44 atoms, 72 k-points, spin-polarised): 95 s on 16 vCPUs (AMD EPYC)."]}}